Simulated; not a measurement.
{"formula": "MgV6O15", "space_group": "Cm", "property": "magnetic moments under pressure", "method": {"name": "r²SCAN+U (U = 1 eV on V), from cells of slightly less and more volume with the shape and atoms relaxed, at 0 K", "program": "dft", "known_error": "In our tests of r²SCAN on three strongly magnetic metals, the net moment's fall with pressure was within 12% of the measured one in two of them, but three times too small in YFe₂, and in 29 crystals whose d ln m/d ln V was 1 or more, another meta-GGA found no magnetic order in half, and typically differed by a factor of two in the rest."}, "notes": ["The remaining notes are on the crystal's structure and ground state.", "r²SCAN+U can choose the wrong magnetic order, or give one to a crystal that really has none.", "A U can give moments to a compound with one d electron that really has none, as it does the metal SrVO₃, and VO₂, whose ions really pair."], "caution": "The crystal's structure or ground state is in some doubt; see the notes after the results.", "values": {"log_moment_slope_with_log_volume": 0.0, "hydrostatic_bulk_modulus_GPa": 61.9}, "structure": {"cell": {"a": 15.172, "b": 3.616, "c": 10.023, "beta": 102.16}, "sites": [["Mg", "2a", -0.0423, 0, 0.0245], ["V", "2a", 0.0896, 0, 0.5831], ["V", "2a", 0.153, 0, 0.2683], ["V", "2a", 0.299, 0, 0.5437], ["V", "2a", 0.5163, 0, 0.7807], ["V", "2a", 0.7412, 0, 0.0954], ["V", "2a", 0.7552, 0, 0.7721], ["O", "2a", 0.046, 0, 0.1991], ["O", "2a", 0.0473, 0, 0.7675], ["O", "2a", 0.1654, 0, 0.4636], ["O", "2a", 0.2121, 0, 0.1143], ["O", "2a", 0.2311, 0, 0.7308], ["O", "2a", 0.3244, 0, 0.399], ["O", "2a", 0.4179, 0, 0.6741], ["O", "2a", 0.4989, 0, 0.9444], ["O", "2a", 0.6047, 0, 0.6476], ["O", "2a", 0.6911, 0, 0.2584], ["O", "2a", 0.6974, 0, 0.9199], ["O", "2a", 0.7873, 0, 0.5907], ["O", "2a", 0.8503, 0, 0.1187], ["O", "2a", 0.8571, 0, 0.8595], ["O", "2a", 0.9956, 0, 0.4822]], "relaxed_in": "r²SCAN+U (U = 1 eV on V)", "starting_structure": "a calculated one from the Materials Project"}, "ground_state": {"method": "r²SCAN+U", "program": "dft", "energy_above_hull_meV_per_atom": 44, "magnetic_order": "ferromagnetic", "kind_of_order_is_decided_in_this_method": false}, "notes_on_the_results": {"notes": ["With 2% less and more volume (steps of 0.02 in ln V), and the shape and atoms relaxed, in the same magnetic order, the pressure changes by +1.21 and −1.27 GPa, which is a bulk modulus of 61.9 GPa. Each 1% of volume changes a by 0.72%, b by 0.05% and c by 0.18%, and the angles too.", "The integral of the spin density's size, which is 0.15 μB per atom, changes by −0.14% when squeezed and by −0.15% when stretched, so d ln m/d ln V is 0.00. The net moment doesn't change.", "The remaining notes are on the crystal's structure and ground state.", "The crystal's relaxation moved far from the starting structure.", "The magnetic order is undecided, since the lowest states are too close to rank with confidence.", "The ground state's Fermi level lies about 0.9 eV above a gap of about 1.2 eV, with 2 electrons between them for every 22 atoms.", "The crystal comes out as a metal with its U, which suits insulators: a U favours moments, and an order of charges or orbitals that would open a gap can be missed."]}, "run_times": {"this_property": ["r²SCAN+U relaxation in a fixed cell, 7 runs (22 atoms, 405 k-points, spin-polarised): from 3.8 min (6 steps) to 6.2 min (8 steps) on 16 vCPUs (AMD EPYC), summing to 34 min."]}}